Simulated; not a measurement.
{"formula": "C13H21NO3", "space_group": "P2_1", "property": "orbital make-up of the electronic states", "method": {"name": "r²SCAN+rVV10, with Löwdin's projections of the states", "program": "our DFT code", "known_error": "In our tests on 61 crystals, our DFT code and VASP agreed within 0.05 eV on a centre and 1 point on a share nine times in ten, but another choice of orbitals often changes a share by 10 to 60% of itself, and typically moves a centre by 0.1 eV, or by 0.3 for an early metal's d and 0.7 for a metal's p."}, "notes": ["Our DFT code projects the states on free atoms' orbitals, made orthogonal by Löwdin's method, and our own script averages over energy, so counts and shares are approximate.", "A shell's centre is the mean energy of the middle 80% of its filled states, over all its element's atoms, and its marks are the means around their 10% and 90% points. Its count includes its share of the bonds, so a formally empty shell has one too.", "What a shell has below the lowest energy that is counted, as in the 2s bands of N, O and F, is left out, so its count can be short.", "Energies are from the valence-band top, and states are counted down to −12 eV. A shell may have gaps between its marks, so its centre is a mean and needn't be a level. Weight in a distant band can pull a mark far out, and the centre too.", "The shares of the highest filled and the lowest empty state are means over any states that are degenerate with them. Those within 0.3 eV can differ, since a flatter band nearby can outweigh that state.", "The rest of the states lies in shells that aren't named, such as most elements' outer s, or in no orbital, as between the atoms.", "The remaining notes are on the crystal's structure and ground state.", "In a crystal of molecules, the gap in r²SCAN+rVV10 was typically 35 to 45% narrower than by G₀W₀ in our tests."], "structure": {"cell": {"a": 6.32, "b": 9.071, "c": 10.902, "beta": 95.68}, "sites": [["C", "2a", 0.0545, 0.0043, 0.298], ["C", "2a", 0.0785, 0.1471, 0.3704], ["C", "2a", 0.0884, 0.8405, 0.9362], ["C", "2a", 0.1414, 0.4118, 0.6813], ["C", "2a", 0.1463, 0.7462, 0.2784], ["C", "2a", 0.2351, 0.6315, 0.3744], ["C", "2a", 0.2302, 0.1781, 0.7891], ["C", "2a", 0.2369, 0.8948, 0.326], ["C", "2a", 0.2614, 0.9455, 0.9024], ["C", "2a", 0.3038, 0.8701, 0.4645], ["C", "2a", 0.3794, 0.7105, 0.472], ["C", "2a", 0.3969, 0.8743, 0.8107], ["C", "2a", 0.3963, 0, 0.0166], ["H", "2a", -0.0163, 0.812, 0.854], ["H", "2a", -0.0077, 0.8918, 1.0025], ["H", "2a", 0.0558, 0.7205, 0.6531], ["H", "2a", 0.0443, 0.03, 0.1993], ["H", "2a", 0.0901, 0.1271, 0.4697], ["H", "2a", 0.1709, 0.4102, 0.5838], ["H", "2a", 0.1596, 0.7402, 0.9772], ["H", "2a", 0.1903, 0.7146, 0.188], ["H", "2a", 0.1663, 0.884, 0.5172], ["H", "2a", 0.2206, 0.2071, 0.3498], ["H", "2a", 0.2856, 0.4497, 0.7354], ["H", "2a", 0.301, 0.8542, 0.7236], ["H", "2a", 0.2981, 0.0622, 0.0755], ["H", "2a", 0.3757, 0.9236, 0.2792], ["H", "2a", 0.3805, 0.6575, 0.5619], ["H", "2a", 0.4263, 0.9467, 0.5017], ["H", "2a", 0.4564, 0.7687, 0.8478], ["H", "2a", 0.464, 0.9053, 0.0687], ["H", "2a", 0.4596, 0.2028, 0.557], ["H", "2a", 0.4682, 0.443, 0.2068], ["H", "2a", 0.4757, 0.5707, 0.0088], ["O", "2a", 0.1353, 0.0674, 0.8438], ["O", "2a", 0.1917, 0.5017, 0.3729], ["O", "2a", 0.4222, 0.2012, 0.7968], ["N", "2a", 0.085, 0.2648, 0.7236]], "relaxed_in": "r²SCAN+rVV10", "starting_structure": "a measured one from the Crystallography Open Database"}, "values": {"filled_shells": {"C 2p": {"electrons_per_atom": 2.8, "centre_eV": -4.89, "lower_mark_eV": -8.3, "upper_mark_eV": -2.6}, "H 1s": {"electrons_per_atom": 0.7, "centre_eV": -4.89, "lower_mark_eV": -8.7, "upper_mark_eV": -2.7}, "O 2p": {"electrons_per_atom": 4.5, "centre_eV": -3.8, "lower_mark_eV": -7.6, "upper_mark_eV": -0.9}, "N 2p": {"electrons_per_atom": 3.2, "centre_eV": -4.58, "lower_mark_eV": -9.3, "upper_mark_eV": -0.3}}, "shares_within_0.3_eV_of_the_valence_band_top_percent": {"O 2p": 43, "C 2p": 25, "N 2p": 23, "H 1s": 6, "the rest": 3}, "shares_within_0.3_eV_of_the_conduction_band_bottom_percent": {"C 2p": 52, "O 2p": 27, "H 1s": 12, "N 2p": 2, "the rest": 7}, "shares_of_the_highest_filled_state_percent": {"O 2p": 42, "C 2p": 25, "N 2p": 25, "H 1s": 5, "the rest": 3}, "shares_of_the_lowest_empty_state_percent": {"C 2p": 51, "O 2p": 27, "H 1s": 13, "N 2p": 2, "the rest": 7}}, "ground_state": {"method": "r²SCAN+rVV10", "program": "our DFT code", "energy_above_hull_meV_per_atom": 122, "magnetic_order": "none"}, "notes_on_the_results": {"notes": ["The remaining notes are on the crystal's structure and ground state.", "Its volume ends 6% smaller than in the measured structure from which it began. The calculation leaves out thermal and zero-point expansion."]}, "run_times": {"this_property": ["Our DFT code, r²SCAN+rVV10 single point with density of states (76 atoms, 36 k-points, 270-point k-mesh for the density of states): 2.9 min on 16 vCPUs (AMD EPYC)."]}}